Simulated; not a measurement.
{"formula": "PdBi", "space_group": "P6_3/mmc", "property": "electron–phonon coupling and superconductivity", "method": {"name": "Harmonic phonons and their coupling to the electrons by linear response in PBEsol, with spin–orbit coupling, and then the isotropic Eliashberg equations, with an assumed μ* of 0.13, the conventional value (arXiv:cond-mat/9604124), which we take at the phonons' root mean square energy", "program": "dft", "known_error": "In our tests on 11 heavy superconductors it gave 0.4 to 3.4 times the measured transition temperatures, and typically 0.8 times."}, "notes": ["The mesh of phonons stands for a supercell 11 Å wide. The electrons' smearing of 0.4 eV, with which the phonons were calculated, can hide a weak charge-density wave. For the sums over the Fermi surface, the phonons and their coupling were interpolated onto a much denser mesh.", "Spin fluctuations are left out, and if they are strong here they would lower the transition, or remove it.", "Our own script gets the gap at 0 K, which is Δ and not 2Δ, from the isotropic transition by Mitrović's fit, the coherence length from that gap, and the penetration depth from λ and the plasma energy, as means over directions for a crystal without defects.", "It's in PBEsol since we don't run r²SCAN's linear response with spin–orbit coupling."], "caution": "Some of these results are doubtful; see the notes after them.", "structure": {"cell": {"a": 4.265, "c": 5.747}, "sites": [["Pd", "2a", 0, 0, 0], ["Bi", "2c", "1/3", "2/3", 0.25]], "relaxed_in": "r²SCAN", "starting_structure": "a measured one from the Crystallography Open Database"}, "values": {"electron_phonon_coupling_lambda": 0.45, "lambda_by_the_element_that_moves": {"Pd": 0.18, "Bi": 0.27}, "three_lowest_branches_share_of_lambda_percent": 47, "most_strongly_coupled_share_of_the_zone_that_gives_half_of_lambda_percent": 45, "superconducting_temperature_K": 0.36, "superconducting_temperature_at_other_mu_star_K": {"0.10": 0.7, "0.16": 0.16}, "superconducting_temperature_anisotropic_K": 0.38, "superconducting_temperature_by_mcmillans_formula_K": 0.42, "superconducting_temperature_by_allen_and_dynes_formula_K": 0.43, "superconducting_gap_meV": 0.055, "london_penetration_depth_nm": 40, "coherence_length_nm": 2100, "sommerfeld_coefficient_with_phonon_enhancement_mJ_per_K2_per_mol_of_formula_units": 3.5, "states_of_both_spins_at_fermi_level_per_eV_per_atom": 0.5, "plasma_energy_eV": 6.0, "root_mean_square_fermi_speed_1e6_m_per_s": 0.78, "coupling_weighted_logarithmic_mean_phonon_energy_meV": 8.4, "coupling_weighted_root_mean_square_phonon_energy_meV": 10, "lambda_times_mean_square_phonon_energy_meV2": 48, "phonon_energy_below_which_half_of_lambda_lies_meV": 8.6, "highest_phonon_energy_meV": 24}, "measured": ["Measured on BiPd (P21): Sommerfeld coefficient 2.21 mJ/(K² mol of atoms) (below 5 K, from the heat capacity, on a single crystal).", "Measured on BiPd (monoclinic, P21): Sommerfeld coefficient 2.27 mJ/(K²·mol of atoms) (single crystal, specific heat).", "Measured on BiPd (α, P21): Sommerfeld coefficient 2 mJ/(K²·mol of atoms) (single crystal).", "Measured on BiPd (α, P21): superconducting temperature 3.7 K (single crystal, tunnel diode oscillator)."], "ground_state": {"method": "r²SCAN", "program": "dft", "energy_above_hull_meV_per_atom": 0, "magnetic_order": "none"}, "notes_on_the_results": {"notes": ["The values aren't for the structure given, but for the one to which it relaxes again in PBEsol without spin–orbit coupling, where its volume is 2.4% smaller.", "The anisotropic transition temperature is from equations that let the gap vary over the Fermi surface, and follow the density of states away from the Fermi level. At a quarter of that temperature, the middle 90% of the states at the Fermi level have gaps of 0.047 to 0.067 meV, a spread of 35% of their mean. With a transition under 1 K, that spread is unsure, and isn't among the values.", "With an eighth of the points on the mesh for the Fermi surface, λ comes out within 1%, and the transition within 0.1 K. The full mesh's density of states is within 3% of the converged one. The phonons' own mesh wasn't refined. At q = (0.5, 0, 0) and q = (0.5, 0, 0.5) in the reciprocal axes of the cell that is given, where a distortion would double the primitive cell, the phonons are merely interpolated, so an instability there could be missed."]}, "run_times": {"this_property": ["PBEsol single point (4 atoms, 108 k-points): 4 s on 4 vCPUs (AMD EPYC).", "PBEsol relaxation, 2 runs (4 atoms): 10 s (567 k-points, 5 steps) and 16 s (3,072 k-points, 4 steps) on 4 vCPUs (AMD EPYC).", "PBEsol+SOC DFPT electron–phonon coupling with its ground state, Boltzmann resistivity and Eliashberg equations (4 atoms, 486 k-points, 18-point q-mesh, 9,216-point fine k- and q-mesh): 11 min on 60 vCPUs (AMD EPYC).", "Together these used 11 vCPU-hours."]}}